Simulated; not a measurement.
{"formula": "CoBPO4(OH)2", "space_group": "P3_121", "property": "a calculation that gave no result", "of": {"calculation": "magnetocrystalline anisotropy", "settings": {"functional": "r2SCAN", "self-consistent": false}}, "method": {"name": "magnetocrystalline anisotropy, for the crystal as relaxed in r²SCAN+U (U = 2.3 eV on Co)", "program": "dft"}, "notes": ["The remaining notes are on the crystal's structure and ground state.", "In our tests on oxides, the gap in r²SCAN with a U missed measured ones by 0.5 eV on average, and was about as often too wide as too narrow.", "r²SCAN+U can choose the wrong magnetic order, or give one to a crystal that really has none."], "caution": "The crystal's structure or ground state is in some doubt; see the notes after the results.", "structure": {"cell": {"a": 7.467, "c": 12.713}, "sites": [["Co", "3a", 0.1346, 0, "1/3"], ["Co", "3b", 0.2387, 0, "5/6"], ["H", "6c", 0.1073, 0.6437, 0.333], ["H", "6c", 0.27, 0.5669, 0.0776], ["B", "6c", 0.2586, 0.5675, 0.5421], ["P", "6c", 0.0691, 0.3202, 0.9046], ["O", "6c", 0.0247, 0.2158, 0.3302], ["O", "6c", 0.0765, 0.4732, 0.4716], ["O", "6c", 0.0901, 0.8823, 0.4865], ["O", "6c", 0.1682, 0.7554, 0.2826], ["O", "6c", 0.2142, 0.5514, 0.1483], ["O", "6c", 0.2468, 0.7295, 0.607]], "relaxed_in": "r²SCAN+U (U = 2.3 eV on Co)", "starting_structure": "a measured one from the Crystallography Open Database"}, "ground_state": {"method": "r²SCAN+U", "program": "dft", "energy_above_hull_meV_per_atom": 0, "magnetic_order": "ferromagnetic", "kind_of_order_is_decided_in_this_method": false}, "notes_on_the_results": {"notes": ["The anisotropy is not settled, since the spins' response to spin–orbit coupling comes out unstable. An unstable response may be the method's fault, or the calculated collinear order may be no minimum.", "The remaining notes are on the crystal's structure and ground state.", "The magnetic order is undecided, since the lowest states are too close to rank with confidence."]}, "run_times": {"this_calculation": ["r²SCAN single point with force-theorem magnetic anisotropy, stopped by an error, 3 runs (66 atoms, 18 k-points, spin-polarised): 2.7 to 4.9 min each on 16 vCPUs (AMD EPYC), summing to 11 min."]}}